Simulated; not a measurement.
{"formula": "Ba2MgP2", "space_group": "Cmc2_1", "property": "Seebeck coefficient against doping and temperature", "of": {"carriers": "electrons"}, "method": {"name": "Boltzmann equation at a constant relaxation time, on HSE06's bands with spin–orbit coupling, as our own script fitted them to its levels and r²SCAN's", "program": "The DFT code and BoltzTraP2 26.3.1", "known_error": "In our only tests with gaps over 1 eV in r²SCAN, on three oxides and TiCoSb, whose gaps reach 2.2 eV, it fell short of all 14 measured coefficients, typically by a third. Our checks add no k-points between the lines that a note describes, so a value can occasionally be off by several times what they show, above all where many bands cross near an edge, as in a supercell."}, "notes": ["Each mass is that of one parabolic band with as many electrons and the same conductivity or Seebeck coefficient.", "The values without an axis are for grains of all orientations side by side.", "While one sign of carrier conducts, the coefficient depends on how the relaxation time changes with energy, and not on its length. The second set of values has scattering in proportion to the density of states, which in doped crystals missed measurements by more, nearly always falling short, and sometimes had the wrong sign.", "Doping only moves the Fermi level in the static crystal's bands, which is crude at 10²¹ per cm³. Phonon drag and polarons are left out, and whether the crystal can be so doped or so heated isn't calculated.", "The remaining notes are on the crystal's structure and ground state.", "The gap in r²SCAN+rVV10 is typically 20 to 30% too narrow, by our tests."], "caution": "Some of these results are doubtful; see the notes after them.", "structure": {"cell": {"a": 4.468, "b": 16.898, "c": 8.002}, "sites": [["Ba", "4a", 0, 0.0445, 0], ["Ba", "4a", 0, 0.2033, 0.3273], ["Mg", "4a", 0, 0.4074, 0.1397], ["P", "4a", 0, 0.1674, 0.7097], ["P", "4a", 0, 0.4458, 0.8061]], "relaxed_in": "r²SCAN+rVV10", "starting_structure": "a calculated one, made by putting other elements into a structure from the Materials Project or the Crystallography Open Database and relaxing it with the learned potential PET-OMat"}, "values": {"net_doping_per_cm3": [1e+18, 1e+19, 1e+20, 1e+21], "seebeck_coefficient_microvolt_per_K": {"300 K": [-411, -221, -75, -36], "600 K": [-506, -311, -136, -68], "900 K": [-572, -376, -196, -95]}, "seebeck_coefficient_with_scattering_by_density_of_states_microvolt_per_K": {"300 K": [-364, -176, -50, -11], "600 K": [-452, -257, -84, 1], "900 K": [-501, -304, -117, 0]}, "seebeck_coefficient_by_axis_microvolt_per_K": {"a": {"300 K": [-412, -222, -75, -30], "600 K": [-507, -311, -136, -59], "900 K": [-570, -373, -191, -82]}, "b": {"300 K": [-410, -218, -74, -24], "600 K": [-499, -303, -123, -49], "900 K": [-552, -355, -169, -72]}, "c": {"300 K": [-410, -220, -73, -48], "600 K": [-509, -314, -147, -91], "900 K": [-593, -398, -225, -124]}}, "conductivity_over_relaxation_time_1e18_per_ohm_m_s": {"300 K": [0.061, 0.61, 5.9, 39], "600 K": [0.059, 0.58, 5.6, 37], "900 K": [0.054, 0.53, 5.1, 35]}, "conductivity_over_relaxation_time_by_axis_1e18_per_ohm_m_s": {"a": {"300 K": [0.11, 1.1, 11, 67], "600 K": [0.11, 1.1, 10, 64], "900 K": [0.1, 1.0, 9.4, 60]}, "b": {"300 K": [0.031, 0.31, 2.9, 11], "600 K": [0.029, 0.29, 2.6, 11], "900 K": [0.025, 0.25, 2.2, 10]}, "c": {"300 K": [0.039, 0.39, 3.7, 38], "600 K": [0.037, 0.37, 3.6, 37], "900 K": [0.036, 0.36, 3.5, 36]}}, "undoped_seebeck_coefficient_microvolt_per_K": {"900 K": -422}, "undoped_seebeck_coefficient_with_scattering_by_density_of_states_microvolt_per_K": {"900 K": -735}, "undoped_seebeck_coefficient_by_axis_microvolt_per_K": {"a": {"900 K": -466}, "b": {"900 K": -322}, "c": {"900 K": -379}}, "undoped_conductivity_over_relaxation_time_1e18_per_ohm_m_s": {"900 K": 0.00034}, "undoped_conductivity_over_relaxation_time_by_axis_1e18_per_ohm_m_s": {"a": {"900 K": 0.00062}, "b": {"900 K": 0.00017}, "c": {"900 K": 0.00024}}, "undoped_carriers_of_each_sign_per_cm3": {"900 K": 4600000000000000.0}, "fermi_level_above_the_conduction_band_bottom_eV": {"300 K": [-0.06, 0.01, 0.14, 0.44], "600 K": [-0.17, -0.05, 0.12, 0.43], "900 K": [-0.32, -0.13, 0.08, 0.4]}, "conductivity_mass_in_electron_masses": {"300 K": [0.46, 0.46, 0.48, 0.73], "600 K": [0.48, 0.48, 0.51, 0.75], "900 K": [0.52, 0.53, 0.56, 0.8]}, "seebeck_mass_in_electron_masses": {"300 K": [0.53, 0.53, 0.56, 1.2], "600 K": [0.55, 0.55, 0.58, 1.2], "900 K": [0.61, 0.62, 0.66, 1.1]}, "highest_power_factor_over_relaxation_time_1e10_W_per_m_K2_s": {"300 K": 5.4, "600 K": 17, "900 K": 32}, "doping_at_that_power_factor_per_cm3": {"300 K": 7e+20, "600 K": 1e+21, "900 K": 1e+21}, "seebeck_coefficient_at_that_power_factor_microvolt_per_K": {"300 K": -43, "600 K": -68, "900 K": -95}, "with_a_coefficient_of_at_least_100_microvolt_per_K": {"highest_power_factor_over_relaxation_time_1e10_W_per_m_K2_s": {"300 K": 3.7, "600 K": 11, "900 K": 32}, "doping_at_that_power_factor_per_cm3": {"300 K": 5e+19, "600 K": 2e+20, "900 K": 9e+20}, "seebeck_coefficient_at_that_power_factor_microvolt_per_K": {"300 K": -116, "600 K": -101, "900 K": -100}}, "gap_of_these_bands_eV": 1.55}, "ground_state": {"method": "r²SCAN+rVV10", "program": "dft", "energy_above_hull_meV_per_atom": 0, "magnetic_order": "none"}, "notes_on_the_results": {"notes": ["The bands are r²SCAN's, corrected by a fit to HSE06's own levels at 42 k-points. Near the edges the fit misses a point that is left out of it by about 7 meV, on average.", "The bands have a gap of 1.55 eV, against a gap of 1.23 eV in r²SCAN with spin–orbit coupling.", "Within 0.3 eV of their bottom, the conduction bands have minima at the zone-boundary point k = (0, 1, 0) (one valley). Here k is in the reciprocal axes of the conventional cell. Valleys with a barrier of under 15 meV between them count as one. Where two bands cross, the interpolation can make the crossing look like a valley.", "The sums count the calculated bands' states within 1.2 eV of the band edges, with BoltzTraP2's limit on the Fermi function's argument (fd._FD_XMAX) set to 60. For the second set, our script finds the mean squared velocity at each energy in bins of 0.005 meV, on up to eight randomly shifted k-meshes.", "BoltzTraP2 interpolated the bands from 384 k-points that symmetry leaves distinct, and misses further points near the edges by about 1 meV. The crystal's lattice planes lie up to 8.4 Å apart, so each k-point near a band edge was put on a line of 16 across the zone, at right angles to those planes. As a check, the sums were repeated with lines of half as many, and with a Fourier series that is smoother from one line to the next, each time with other random shifts. That changes the given tables of Seebeck coefficients and conductivities by 5% or less, with a coefficient's size taken as at least 86 μV/K and at most 500.", "The undoped values hang on the gap, and the coefficient above all on the assumption that electrons and holes have the same relaxation time. At 900 K they hold only for a perfect crystal, since a real one's defects can outnumber so few carriers. At 300 and 600 K so few carriers cross the gap that they aren't given.", "The highest power factor is sought among the dopings of 10¹⁷ to 10²¹ per cm³ that give the coefficient the carriers' own sign, and leave the Fermi level within 0.5 eV of the gap. At 600 and 900 K it is still rising at one of those limits. At 300, 600 and 900 K its coefficient is under 100 μV/K in size, so the carriers' own conduction of heat would leave a poor thermoelectric."]}, "run_times": {"this_property": ["r²SCAN single point, 2 runs (10 atoms): 14 s (45 k-points) and 32 s (160 k-points) on 4 vCPUs (AMD EPYC).", "r²SCAN single point with band energies, 2 runs (10 atoms, 45 k-points): 19 s (bands at 17 k-points) and 26 s (bands at 62 k-points) on 4 vCPUs (AMD EPYC).", "r²SCAN+SOC single point with band energies, 5 runs (10 atoms, 45 k-points): from 7 s (bands at 8 k-points) to 35 s (bands at 112 k-points) on 16 vCPUs (AMD EPYC), summing to 91 s.", "Gaussian-process model of a hybrid's correction to the bands, 3 runs: 2 s each on 4 vCPUs (AMD EPYC), summing to 6 s.", "HSE06+SOC single point with band energies, 2 runs (10 atoms, 36 k-points, light settings): 2.4 min (bands at 12 k-points) and 3.4 min (bands at 18 k-points) on 16 vCPUs (AMD EPYC).", "r²SCAN+SOC single point with band energies, 2 runs (10 atoms, 45 k-points, bands at 109 k-points): 47 to 82 s each on 16 vCPUs (Intel Xeon).", "BoltzTraP2, band interpolation and Boltzmann transport, 3 runs (10 atoms, 22 bands): from 16 s to 26 s (both of those: 384 irreducible k-points) on 4 vCPUs (AMD EPYC), summing to 62 s.", "BoltzTraP2, band interpolation and search for valleys (10 atoms, 22 bands, 172 irreducible k-points): 4 s on 4 vCPUs (AMD EPYC).", "Together these used 2.7 vCPU-hours."]}}